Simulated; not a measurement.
{"formula": "Ba2CuSi2O7", "space_group": "P-42_1m", "property": "electronic permittivity and Born charges", "method": {"name": "HSE06 perturbation theory, with the ions held, on the structure from r²SCAN, in its magnetic order", "program": "dft", "known_error": "In our tests of HSE06 on 15 magnetic insulators, beside four in which it gave no value or didn't finish, the electronic permittivity was typically 6% from the measured one, and no crystal's mean error was much over 10%, except in two compounds of Eu, whose values were 20 and 51% too high."}, "notes": ["The indices and the reflectance, at normal incidence, hold well below the gap and above the vibrations, and the polarisability is by Clausius and Mossotti's relation. A single permittivity is a mean over directions, and the single index and the reflectance follow from the mean electronic permittivity. The principal indices are listed lowest first, and the birefringence is their spread.", "Tensors have x along a and y in the plane of a and b, and a Born tensor is that of the atom at its site's listed position, with a row for each direction of the field. An element's sites are numbered in the structure's order.", "The structure's stability wasn't tested in HSE06.", "The remaining notes are on the crystal's structure and ground state.", "r²SCAN can choose the wrong magnetic order, or give one to a crystal that really has none."], "caution": "The crystal's structure or ground state is in some doubt; see the notes after the results.", "values": {"electronic_permittivity": 2.93, "refractive_index": 1.71, "principal_refractive_indices": [1.685, 1.727, 1.727], "birefringence": 0.042, "reflectance_below_the_gap": 0.069, "electronic_polarisability_Å3_per_formula_unit": 17.1, "electronic_permittivity_tensor": [[2.98, 0, 0], [0, 2.98, 0], [0, 0, 2.84]], "born_charges_e": [{"site": "Ba", "mean": 2.65, "tensor": [[2.58, 0.35, 0], [0.35, 2.58, 0], [-0.06, -0.06, 2.78]]}, {"site": "Cu", "mean": 2.12, "tensor": [[2.54, 0.06, 0], [-0.06, 2.54, 0], [0, 0, 1.27]]}, {"site": "Si", "mean": 3.1, "tensor": [[3.15, -0.04, -0.1], [-0.04, 3.15, -0.1], [-0.01, -0.01, 2.99]]}, {"site": "O1", "mean": -2.05, "tensor": [[-2.24, 0.81, 0], [0.81, -2.24, 0], [0, 0, -1.67]]}, {"site": "O2", "mean": -1.91, "tensor": [[-1.72, -0.15, -0.03], [-0.15, -1.72, -0.03], [-0.01, -0.01, -2.31]]}, {"site": "O3", "mean": -1.93, "tensor": [[-1.67, -0.42, 0.11], [-0.4, -2.5, -0.06], [0.08, 0, -1.63]]}]}, "structure": {"cell": {"a": 8.331, "c": 5.28}, "sites": [["Ba", "4e", 0.1671, 0.6671, 0.4918], ["Cu", "2a", 0, 0, 0], ["Si", "4e", 0.3658, 0.8658, 0.0235], ["O", "2c", 0, 0.5, 0.8716], ["O", "4e", 0.3662, 0.8662, 0.72], ["O", "8f", 0.0788, 0.1974, 0.846]], "relaxed_in": "r²SCAN", "starting_structure": "a measured one from the Crystallography Open Database"}, "ground_state": {"method": "r²SCAN", "program": "dft", "energy_above_hull_meV_per_atom": 25, "magnetic_order": "antiferromagnetic"}, "notes_on_the_results": {"notes": ["The remaining notes are on the crystal's structure and ground state.", "Without a U, the gap in r²SCAN of a compound with moments on an open d shell can be several times too narrow."]}, "run_times": {"this_property": ["HSE06 single point (24 atoms, 16 k-points, spin-polarised): 63 s on 16 vCPUs (AMD EPYC).", "HSE06 DFPT permittivity and Born charges with their ground state (24 atoms, 16 k-points, spin-polarised): 10 min on 32 vCPUs (AMD EPYC).", "Together these used 5.7 vCPU-hours."]}}